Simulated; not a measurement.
{"formula": "La2ZnPdO6", "space_group": "P2_1/c", "property": "Seebeck coefficient against doping and temperature", "of": {"carriers": "electrons"}, "method": {"name": "Boltzmann equation at a constant relaxation time, on r²SCAN's bands with spin–orbit coupling", "program": "The DFT code and BoltzTraP2 26.3.1", "known_error": "In our only tests with gaps over 1 eV in r²SCAN, on three oxides and TiCoSb, whose gaps reach 2.2 eV, it fell short of all 14 measured coefficients, typically by a third."}, "notes": ["BoltzTraP2 interpolated the bands from 171 k-points that symmetry leaves distinct, and misses further points near the edges by about 1 meV.", "Each mass is that of one parabolic band with as many electrons and the same conductivity or Seebeck coefficient.", "The values without an axis are for grains of all orientations side by side. In so low a symmetry the axes are the conductivity's principal ones, which are found anew at each doping and temperature.", "While one sign of carrier conducts, the coefficient depends on how the relaxation time changes with energy, and not on its length. The second set of values has scattering in proportion to the density of states, which in doped crystals missed measurements by more, nearly always falling short, and sometimes had the wrong sign.", "Doping only moves the Fermi level in the static crystal's bands, which is crude at 10²¹ per cm³. Phonon drag and polarons are left out, and whether the crystal can be so doped or so heated isn't calculated.", "The remaining notes are on the crystal's structure and ground state.", "The gap of an oxide of Zn, Cd, In or tetravalent Sn in r²SCAN is often half the real one."], "caution": "Some of these results are doubtful; see the notes after them.", "structure": {"cell": {"a": 5.583, "b": 5.652, "c": 9.673, "beta": 125.22}, "sites": [["La", "4e", 0.2594, 0.0451, 0.7496], ["Zn", "2a", 0, 0, 0], ["Pd", "2d", 0.5, 0, 0.5], ["O", "4e", 0.169, 0.0186, 0.253], ["O", "4e", 0.2573, 0.7064, 0.0448], ["O", "4e", 0.3409, 0.213, 0.0456]], "relaxed_in": "r²SCAN", "starting_structure": "a calculated one from the Alexandria database"}, "values": {"net_doping_per_cm3": [1e+18, 1e+19, 1e+20, 1e+21], "seebeck_coefficient_microvolt_per_K": {"300 K": [-620, -423, -236, -85], "600 K": [-718, -519, -323, -141], "900 K": [-762, -564, -366, -174]}, "seebeck_coefficient_with_scattering_by_density_of_states_microvolt_per_K": {"300 K": [-524, -330, -163, -56], "600 K": [-650, -452, -261, -99], "900 K": [-706, -508, -312, -130]}, "seebeck_coefficient_by_axis_microvolt_per_K": {"best conducting": {"300 K": [-616, -419, -233, -85], "600 K": [-716, -518, -322, -140], "900 K": [-761, -563, -366, -174]}, "second": {"300 K": [-624, -429, -243, -85], "600 K": [-723, -525, -328, -146], "900 K": [-766, -568, -371, -178]}, "third": {"300 K": [-621, -422, -232, -83], "600 K": [-713, -515, -319, -137], "900 K": [-756, -559, -361, -168]}}, "conductivity_over_relaxation_time_1e18_per_ohm_m_s": {"300 K": [0.02, 0.2, 2.0, 19], "600 K": [0.019, 0.19, 1.9, 18], "900 K": [0.018, 0.18, 1.8, 17]}, "conductivity_over_relaxation_time_by_axis_1e18_per_ohm_m_s": {"best conducting": {"300 K": [0.022, 0.22, 2.2, 21], "600 K": [0.021, 0.21, 2.1, 20], "900 K": [0.019, 0.19, 1.9, 18]}, "second": {"300 K": [0.019, 0.19, 1.9, 20], "600 K": [0.019, 0.19, 1.9, 19], "900 K": [0.018, 0.18, 1.8, 17]}, "third": {"300 K": [0.019, 0.19, 1.8, 17], "600 K": [0.017, 0.17, 1.7, 16], "900 K": [0.016, 0.16, 1.5, 14]}}, "undoped_seebeck_coefficient_microvolt_per_K": {"900 K": -700}, "undoped_seebeck_coefficient_with_scattering_by_density_of_states_microvolt_per_K": {"900 K": -833}, "undoped_seebeck_coefficient_by_axis_microvolt_per_K": {"best conducting": {"900 K": -678}, "second": {"900 K": -727}, "third": {"900 K": -699}}, "undoped_conductivity_over_relaxation_time_1e18_per_ohm_m_s": {"900 K": 0.00046}, "undoped_conductivity_over_relaxation_time_by_axis_1e18_per_ohm_m_s": {"best conducting": {"900 K": 0.00052}, "second": {"900 K": 0.00045}, "third": {"900 K": 0.00043}}, "undoped_carriers_of_each_sign_per_cm3": {"900 K": 2.2e+16}, "fermi_level_above_the_conduction_band_bottom_eV": {"300 K": [-0.11, -0.05, 0.02, 0.14], "600 K": [-0.29, -0.17, -0.04, 0.12], "900 K": [-0.49, -0.31, -0.13, 0.08]}, "conductivity_mass_in_electron_masses": {"300 K": [1.4, 1.4, 1.4, 1.5], "600 K": [1.5, 1.5, 1.5, 1.5], "900 K": [1.6, 1.6, 1.6, 1.7]}, "seebeck_mass_in_electron_masses": {"300 K": [2.7, 2.7, 2.8, 3.0], "600 K": [2.8, 2.8, 2.8, 2.8], "900 K": [2.7, 2.7, 2.7, 2.5]}, "highest_power_factor_over_relaxation_time_1e10_W_per_m_K2_s": {"300 K": 15, "600 K": 37, "900 K": 50}, "doping_at_that_power_factor_per_cm3": {"300 K": 5e+20, "600 K": 9e+20, "900 K": 1e+21}, "seebeck_coefficient_at_that_power_factor_microvolt_per_K": {"300 K": -128, "600 K": -152, "900 K": -174}, "gap_of_these_bands_eV": 1.65}, "ground_state": {"method": "r²SCAN", "program": "dft", "energy_above_hull_meV_per_atom": 0, "magnetic_order": "none"}, "notes_on_the_results": {"notes": ["The bands have a gap of 1.65 eV, against a gap of 1.69 eV without spin–orbit coupling. r²SCAN puts empty f bands too low and filled ones too high, so these results would be unreliable if the narrow f bands of La lay near a band edge, which this calculation doesn't tell.", "Within 0.3 eV of their bottom, the conduction bands have minima at Γ (one valley) and at the zone-boundary point k = (0.5, 0.5, −0.5) (one valley, shared by 2 bands, 0.03 eV higher). Here k is in the reciprocal axes of the conventional cell. Valleys with a barrier of under 15 meV between them count as one.", "The undoped values hang on the gap, and the coefficient above all on the assumption that electrons and holes have the same relaxation time. At 900 K they hold only for a perfect crystal, since a real one's defects can outnumber so few carriers. At 900 K the coefficient can be tens of μV/K off, since the sums count no state over 18 kT from the Fermi level. At 300 and 600 K the gap is too wide for the sums to give them.", "The highest power factor is sought among the dopings of 10¹⁷ to 10²¹ per cm³ that give the coefficient the carriers' own sign, and leave the Fermi level within 0.5 eV of the gap. At 900 K it is still rising at one of those limits."]}, "run_times": {"this_property": ["r²SCAN+SOC single point with band energies, 2 runs (20 atoms, 36 k-points): 34 s (bands at 48 k-points) and 82 s (bands at 155 k-points) on 16 vCPUs (AMD EPYC).", "BoltzTraP2, band interpolation and Boltzmann transport (20 atoms, 16 bands, 171 irreducible k-points): 5 s on 4 vCPUs (AMD EPYC).", "BoltzTraP2, band interpolation and search for valleys (20 atoms, 16 bands, 171 irreducible k-points): 3 s on 4 vCPUs (AMD EPYC).", "Together these used 31 vCPU-minutes."]}}